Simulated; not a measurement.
{"formula": "AlCr2VS6", "space_group": "R3", "property": "spontaneous polarisation and its reversal", "method": {"name": "r²SCAN, by the Berry phase along a path from a relaxed non-polar structure, at 0 K", "program": "The DFT code, with our own scripts for that structure, the path, the branch and the barrier", "known_error": "In our tests on 22 ferroelectric phases, the polarisation at 0 K was typically 28% from the one measured at finite temperature and usually too high, by half or more in all five with barriers under 5 meV per atom. At worst it was 6.6 times the measured one in SrBi₂Ta₂O₉ and 3.5 times in Sn₂P₂S₆, or 1.9 and 2.3 times other published values, which we took up only after seeing those misses. No measurement tests the barrier or the field."}, "notes": ["The polarisation is the change from the reference, a non-polar structure halfway to the reversed crystal, on the one branch that the Berry phase follows over 7 points of a path from there to the crystal, which are interpolated and not relaxed. It is the charge that this route carries, and one that moves other atoms, or turns whole molecules, can give another size or the opposite sign.", "The reference was relaxed with its symmetry held, and is given with its own axes, origin and order of sites.", "The shifts of the crystal's sites run from the reference to the crystal, and are measured from the mean of the S atoms.", "The reference is the top of the path. Another route could be easier.", "The ideal field comes from the path's steepest slope of the energy against the polarisation, with the whole crystal turning over at once. Real crystals switch at far lower fields, by moving the walls between domains, if they don't break down first.", "The search went on to far references, which take a large shear, or a shift of over 1.2 Å for some atom or 0.56 Å as a root mean square.", "Of four far references that were found, DFT was given only the two that a learned potential, PET-OMat, chose after relaxing each itself. No value here is the potential's.", "References were sought only in the crystal's primitive cell. An antipolar order that needs a larger cell wasn't tried, and could lie far lower, even below the crystal.", "The remaining notes are on the crystal's structure and ground state.", "r²SCAN can choose the wrong magnetic order, or give one to a crystal that really has none."], "caution": "Some of these results are doubtful; see the notes after them.", "structure": {"cell": {"a": 6.058, "c": 16.298}, "sites": [["Al", "3a", 0, 0, 0], ["Cr", "3a", 0, 0, 0.1912], ["Cr", "3a", 0, 0, 0.6919], ["V", "3a", 0, 0, 0.5028], ["S", "9b", 0.0008, 0.6916, 0.0952], ["S", "9b", 0.0215, 0.3548, 0.2632]], "relaxed_in": "r²SCAN", "starting_structure": "a calculated one from the Alexandria database"}, "values": {"spontaneous_polarisation_μC_per_cm2": 75.5, "switching_barrier_upper_bound_meV_per_atom": 258, "polar_well_depth_upper_bound_meV_per_atom": 258, "ideal_switching_field_upper_bound_MV_per_cm": 57.6, "its_components_along_the_axes_μC_per_cm2": {"c": 75.5}, "quanta_between_branches_μC_per_cm2": {"c": 151}, "shifts_along_the_polarisation_Å": {"Al": 1.15, "Cr1": 0.19, "Cr2": 0.21, "V": 1.2, "S1": -0.01, "S2": 0.01}, "reference_band_gap_eV": 0.3, "reference_energy_above_the_crystal_meV_per_atom": 258, "reference_structure": {"space_group": "R32", "cell": {"a": 6.189, "c": 16.516}, "sites": [["Al", "3a", 0, 0, 0], ["Cr", "6c", 0, 0, 0.25], ["V", "3b", 0, 0, 0.5], ["S", "9d", 0.3585, 0, 0], ["S", "9e", 0.6333, 0, 0.5]]}}, "ground_state": {"method": "r²SCAN", "program": "dft", "energy_above_hull_meV_per_atom": 49, "magnetic_order": "ferromagnetic"}, "notes_on_the_results": {"notes": ["The path has a gap at every point that was calculated.", "A far one, in space group P-1, lies 382 meV per atom above the crystal. It gives no polarisation, since it came out with no gap, or one under 0.15 eV, which in a magnet may be a failing of the calculation.", "The remaining notes are on the crystal's structure and ground state.", "Without a U, the gap in r²SCAN of a compound with moments on an open d shell can be several times too narrow."]}, "run_times": {"this_property": ["r²SCAN relaxation, 6 runs (10 atoms, spin-polarised): from 8 s (5×5×5 k-mesh, 6 steps) to 81 s (5×5×5 k-mesh, 16 steps) on 16 vCPUs, summing to 4.0 min.", "r²SCAN single point, 2 runs (10 atoms, 6×6×6 k-mesh, spin-polarised): 30 to 33 s each on 4 vCPUs (Intel Xeon).", "r²SCAN single point, 2 runs (10 atoms, 504 k-points, spin-polarised): 42 to 62 s each on 16 vCPUs (Intel Xeon).", "r²SCAN single point with band energies (10 atoms, 6×6×6 k-mesh, bands at 101 k-points, spin-polarised): 23 s on 16 vCPUs (Intel Xeon).", "r²SCAN single point with band energies, 2 runs (10 atoms, 6×6×6 k-mesh, spin-polarised): 35 s (bands at 8 k-points) and 47 s (bands at 25 k-points) on 4 vCPUs (Intel Xeon).", "r²SCAN single point with Berry-phase polarisation, 7 runs (10 atoms, 6×6×6 k-mesh, spin-polarised): 34 to 56 s each on 4 vCPUs (Intel Xeon), summing to 5.7 min.", "The learned potential PET-OMat, screening of polarisation-switching paths (10 atoms, 4 paths): 26 s on 4 vCPUs (AMD EPYC).", "Together these used 2.2 vCPU-hours."]}}